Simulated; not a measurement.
{"formula": "Ba2ScMoO6", "space_group": "P4_2/mnm", "property": "a calculation that gave no result", "of": {"calculation": "magnetocrystalline anisotropy", "settings": {"functional": "r2SCAN", "self-consistent": false}}, "method": {"name": "magnetocrystalline anisotropy, for the crystal as relaxed in r²SCAN+U (U = 2.7 eV on Mo)", "program": "dft"}, "notes": ["The remaining notes are on the crystal's structure and ground state.", "The gap in r²SCAN+U may be too narrow, but a U on Mo or W can also open a gap in a crystal that is really a metal.", "r²SCAN+U can choose the wrong magnetic order, or give one to a crystal that really has none.", "A U can give moments to a compound with one d electron that really has none, as it does the metal SrVO₃, and VO₂, whose ions really pair."], "structure": {"cell": {"a": 5.781, "c": 8.243}, "sites": [["Ba", "4d", 0, 0.5, 0.25], ["Sc", "2a", 0, 0, 0], ["Mo", "2b", 0, 0, 0.5], ["O", "4e", 0, 0, 0.2551], ["O", "4f", 0.254, 0.254, 0], ["O", "4g", 0.2651, 0.7349, 0]], "relaxed_in": "r²SCAN+U (U = 2.7 eV on Mo)", "starting_structure": "a guess, made by putting other elements into a known structure and scaling its cell"}, "ground_state": {"method": "r²SCAN+U", "program": "dft", "energy_above_hull_meV_per_atom": 0, "magnetic_order": "ferromagnetic"}, "notes_on_the_results": {"notes": ["No orbital moments are given, since r²SCAN loses the gap that the crystal has in its ground state; and since the spins' response to spin–orbit coupling could not be solved in second variation. The finest k-mesh has 168 points, with a smearing of 0.1 eV. By its cubic symmetry the crystal has no anisotropy of second order.", "The remaining notes are on the crystal's structure and ground state.", "The crystal's structure is within 0.1 Å of space group Fm-3m.", "The crystal's relaxation began in space group P2_1/c with 20 atoms in the primitive cell, and ended within 0.03 Å of the higher symmetry of space group P4_2/mnm."]}, "run_times": {"this_calculation": ["r²SCAN single point with force-theorem magnetic anisotropy, stopped by an error (20 atoms, 60 k-points, spin-polarised): 37 s on 16 vCPUs (AMD EPYC).", "r²SCAN single point, 2 runs (20 atoms, spin-polarised): 23 s (60 k-points) and 71 s (168 k-points) on 16 vCPUs.", "pymatgen, Ewald sums of magnetic dipoles: 1 s on 4 vCPUs (AMD EPYC).", "Together these used 35 vCPU-minutes."]}}